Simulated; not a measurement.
{"formula": "La2Ni2Zn15", "space_group": "R-3m", "property": "electric field gradients and quadrupole couplings", "method": {"name": "r²SCAN", "program": "our DFT code", "known_error": "In our tests on 74 crystals, 83 quadrupole couplings of various elements lay typically 10% from the measured ones, and within 25% four times in five, though small ones can be far off."}, "notes": ["The gradients are for atoms at rest. Vzz is the tensor's principal value of largest size. A coupling is the size of eQVzz/h, for the isotope's tabulated quadrupole moment Q (Stone, IAEA, INDC(NDS)-0833, 2021). A site's number counts its element's sites in the structure's order.", "The gradient at Ni is less sure than the known error says. In our repeats of gradients over 0.3 × 10²¹ V/m² that passed our other checks, our DFT code's and VASP's sizes differed by over a quarter at 17 of 48 sites of Ni and 12 of 44 of Ir, against 4% of all others."], "caution": "Some of these results are doubtful; see the notes after them.", "structure": {"cell": {"a": 8.93, "c": 13.062}, "sites": [["La", "6c", 0, 0, 0.3364], ["Ni", "6c", 0, 0, 0.1018], ["Zn", "9d", 0.5, 0, 0.5], ["Zn", "18f", 0.2774, 0, 0], ["Zn", "18h", 0.1651, 0.8349, 0.1784]], "relaxed_in": "r²SCAN", "starting_structure": "a calculated one from the Alexandria database"}, "values": {"sites": {"La": {"Vzz_1e21_V_per_m2": -1.95, "asymmetry": 0.0, "Vzz_axis": "along c (towards a neighbouring Ni)", "isotope": "139La", "quadrupole_coupling_size_MHz": 9.71, "highest_NQR_line_MHz": 2.08}, "Ni": {"Vzz_1e21_V_per_m2": -1.58, "asymmetry": 0.0, "isotope": "61Ni", "quadrupole_coupling_size_MHz": 6.18, "highest_NQR_line_MHz": 3.09}, "Zn1": {"Vzz_1e21_V_per_m2": 2.95, "asymmetry": 0.4, "isotope": "67Zn", "quadrupole_coupling_size_MHz": 8.71, "highest_NQR_line_MHz": 2.54}, "Zn2": {"Vzz_1e21_V_per_m2": -2.64, "asymmetry": 0.12, "isotope": "67Zn", "quadrupole_coupling_size_MHz": 7.8, "highest_NQR_line_MHz": 2.33}, "Zn3": {"Vzz_1e21_V_per_m2": -1.53, "asymmetry": 0.81, "isotope": "67Zn", "quadrupole_coupling_size_MHz": 4.51, "highest_NQR_line_MHz": 1.23}}}, "ground_state": {"method": "r²SCAN", "program": "our DFT code", "energy_above_hull_meV_per_atom": 49, "magnetic_order": "none"}, "notes_on_the_results": {"notes": ["At Ni, Zn1, Zn2 and Zn3, a coarser mesh of k-points may change the gradient by up to a quarter, or by 0.04 × 10²¹ V/m² where it is small.", "Where the asymmetry is near 1, Vzz's sign and axis say little."]}, "run_times": {"this_property": ["Our DFT code, r²SCAN single point with electric field gradients, 2 runs (19 atoms): 23 s (686 k-points) and 32 s (400 k-points) on 16 vCPUs (Intel Xeon)."]}}